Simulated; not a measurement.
{"formula": "GaP", "space_group": "P6_3mc", "property": "spin–orbit splittings at the band edges", "method": {"name": "r²SCAN with spin–orbit coupling", "program": "dft", "known_error": "In our tests on 11 semiconductors with no atom heavier than tellurium, r²SCAN's split-off energies were typically 5% under the measured ones (in Carrier and Wei, arXiv:cond-mat/0403409), while its gaps are usually too narrow, and its spin splittings have had only one test against measurement (Sakano et al., arXiv:1205.3005)."}, "notes": ["The bands, and so the gap, were made self-consistent with spin–orbit coupling, with no atom moved.", "The remaining notes are on the crystal's structure and ground state.", "The gap in r²SCAN is typically 20 to 30% too narrow, by our tests."], "values": {"r²SCAN_gap_without_the_coupling_eV": 1.73, "r²SCAN_gap_with_the_coupling_eV": 1.7, "valence_top_at": "Γ", "conduction_bottom_at": "Γ", "valence_spin_splitting_meV": 0, "valence_spin_splitting_coefficient_α_eV_Å": "under 0.05", "conduction_spin_splitting_meV": 0, "conduction_spin_splitting_coefficient_α_eV_Å": "under 0.05"}, "measured": ["Measured on GaP (P63mc): band gap 2.19 eV (nanostructure, film, 10 K, photoluminescence excitation).", "Measured on GaP (wurtzite, P63mc): band gap 2.13 eV (nanostructure, 4 K)."], "structure": {"cell": {"a": 3.843, "c": 6.334}, "sites": [["Ga", "2b", "1/3", "2/3", 0], ["P", "2b", "1/3", "2/3", 0.3739]], "relaxed_in": "r²SCAN", "starting_structure": "a calculated one from the Open Quantum Materials Database"}, "ground_state": {"method": "r²SCAN", "program": "dft", "energy_above_hull_meV_per_atom": 10, "magnetic_order": "none"}, "notes_on_the_results": {"notes": ["Without the coupling, the valence edge at Γ has three levels within 191 meV. With it, the second pair of levels there lies 44 meV lower than the first, and the third 226 meV lower. The closest fit to one threefold level has a split-off energy of 80 meV. That doesn't count as a value, since unrelated levels can fit an energy so far under their spread by chance.", "Without the coupling, the conduction edge isn't a threefold level that lies clear of the other bands, so it gets no split-off energy.", "Spins at the valence edge: the band's two branches lie within 1 meV of each other. Near Γ they have no splitting that is linear in k, or one with a coefficient under 0.05 eV Å.", "Spins at the conduction edge: the band's two branches lie within 1 meV of each other. Near Γ they have no splitting that is linear in k, or one with a coefficient under 0.05 eV Å.", "The remaining notes are on the crystal's structure and ground state.", "The crystal lies 10 meV per atom above another structure of this formula, a measured one (COD 9008846) in space group F-43m."]}, "run_times": {"this_property": ["r²SCAN+SOC single point with band energies (4 atoms, 144 k-points, with a search for the band edges): 49 s on 4 vCPUs (Intel Xeon)."]}}